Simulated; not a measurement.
{"formula": "Ta4Pt2C", "space_group": "Fd-3m", "property": "optical response and colour of a metal", "method": {"name": "r²SCAN", "program": "dft", "known_error": "In our tests on 21 metals, its reflectance near 633 nm missed the measured one by 4 percentage points in the median, but by 19 to 28 in copper, TiN and AuAl₂, and in an earlier test by 38 in VN."}, "notes": ["The spectrum is that of independent particles, without local fields or spin–orbit coupling. The free electrons' damping isn't calculated, but taken as 0.1 eV. The transitions between bands are smeared by 0.1 eV, and their lifetimes, which would smooth peaks and dips, are left out.", "A reflectance is a flat surface's at normal incidence, and the colour is that of its mirror reflection in daylight. They and ε are means over polarisations. The film is free-standing and has that mean ε, and the sunlight is AM1.5G. The sphere is far smaller than the wavelength, and a value for a range is a mean over photon energy. The dip is the lowest clear local minimum from 390 to 750 nm, and its place is only rough.", "The lowest plasmon is taken as the first energy at which ε₁ rises through zero with an ε₂ under 2, or under 5 if that zero is sharp. The strongest peak of energy loss can lie far higher. Over 8 eV ε₁ often grazes zero, so the plasmon can be many eV wide, and another zero could have counted. Its energy hasn't been tested against measurement."], "values": {"unscreened_plasma_energy_of_free_electrons_eV": 1.79, "lowest_plasmon_eV": 20.15, "interband_onset_eV": null, "reflectance_percent": {"450 nm": 46, "550 nm": 54, "633 nm": 54, "650 nm": 54}, "permittivity_at_633_nm": {"ε1": 5.6, "ε2": 24}, "dip_in_reflectance": {"wavelength_nm": 410, "reflectance_percent": 43}, "interband_ε2": {"0.5 eV": 88, "0.75 eV": 57, "1 eV": 45, "1.25 eV": 27, "1.5 eV": 23, "2 eV": 24, "3 eV": 14, "5 eV": 12}, "colour_CIELAB": {"L*": 78, "a*": -3, "b*": 8, "C*": 8}, "sunlight_absorbed_by_an_opaque_piece_percent": 44, "daylight_through_a_10_nm_film_percent": 20, "absorption_of_a_small_sphere_in_water_um2_per_um3": {"400 to 700 nm": 13, "700 to 1350 nm": 4.9}, "mean_interband_ε2_from_800_to_2500_nm": 45}, "structure": {"origin_choice": 2, "cell": {"a": 12.004}, "sites": [["Ta", "16c", 0, 0, 0], ["Ta", "48f", 0.4466, 0.125, 0.125], ["Pt", "32e", 0.2101, 0.2101, 0.2101], ["C", "16d", 0.5, 0.5, 0.5]], "relaxed_in": "r²SCAN", "starting_structure": "a guess, made by putting other elements into another crystal's structure, and relaxing or resizing it with learned potentials"}, "ground_state": {"method": "r²SCAN", "program": "dft", "energy_above_hull_meV_per_atom": 30, "magnetic_order": "none"}, "notes_on_the_results": {"notes": ["The mean ε₁ first rises through zero at 0.41 eV, but with an ε₂ of 112 that is too damped to count as a plasmon. The lowest zero that is sharp, or has little loss, is the plasmon at 20.15 eV.", "Up to 8 eV, the mean ε₂ of the transitions between bands has a local peak of 18 at 3.8 eV. It is already over 1 at 0.3 eV, the lowest energy that is looked at, so no onset is given. A clear window, in which it stays under 1 just above the plasmon, is looked for only where the plasmon lies under 5 eV.", "The absorption of a small sphere of it in water has no strong, clear peak between 0.5 and 5 eV, but rises to 41 μm² per μm³ by 5 eV. The sphere's plasmon needs ε₁ near −3.5 and a small ε₂."]}, "run_times": {"this_property": ["r²SCAN single point with independent-particle optics (28 atoms, 5×5×5 k-mesh, 435 bands, k·p interpolation between the k-points): 3.8 min on 4 vCPUs (Intel Xeon)."]}}